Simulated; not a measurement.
{"formula": "Ba3Au", "space_group": "P4/mmm", "property": "magnetic ground state among collinear orders", "method": {"name": "r²SCAN", "program": "dft", "known_error": "On metals with no moment on V to Ni or in an f shell in our tests, it told rightly whether a magnet has a net moment or is an antiferromagnet in 4 of 7, gave moments to 7 of 18 that have no magnetic order, and made weak magnets' moments several times too large. Its competing phases and elements may have used any of our builds. Put on one zero, their energies agreed within 0.13 meV per atom in nine of ten, but about one magnetic run in fifty ended in another state."}, "notes": ["The moments are spins alone, and a site's is that within a sphere whose radius is about 0.4 of its atom's shortest bond.", "A label such as Ba1 counts that element's sites, in the structure's order.", "The values with spin–orbit coupling rest on a further run, with no atom moved and the spins started along c. All the others leave it out.", "The polarisation is averaged over about 0.1 eV."], "caution": "Some of these results are doubtful; see the notes after them.", "structure": {"cell": {"a": 4.114, "c": 11.185}, "sites": [["Ba", "1a", 0, 0, 0], ["Ba", "2h", 0.5, 0.5, 0.3336], ["Au", "1b", 0, 0, 0.5]], "relaxed_in": "r²SCAN", "starting_structure": "a calculated one from the Alexandria database"}, "values": {"magnetic_order": "ferromagnetic", "kind_of_order_is_decided_in_this_method": true, "net_moment_μB_per_formula_unit": 0.16, "magnetisation_T": 0.01, "site_moments_μB": {"Ba1": 0.1, "Au": -0.04}, "spin_polarisation_at_fermi_level_percent": 4, "with_spin_orbit": {"net_spin_moment_μB_per_formula_unit": 0.25}, "without_it_on_the_same_k_points": {"net_spin_moment_μB_per_formula_unit": 0.18}, "list_of_orders": [{"order": "parallel spins", "energy_meV_per_magnetic_atom": 0}, {"order": "no moments", "energy_meV_per_magnetic_atom": 14.9}]}, "ground_state": {"method": "r²SCAN", "program": "dft", "energy_above_hull_meV_per_atom": 41}, "notes_on_the_results": {"notes": ["By their coarse meshes of k-points, the list's energies can be several meV off.", "The crystal lies 41 meV per atom above another structure of this formula, one from our own calculations in space group P6_322.", "DFT often gives a metal weak moments that the real one lacks, so this one's may not be real.", "This is the lowest state found from five collinear starts. The list's distances and energies, per magnetic atom, are from rougher runs with fewer k-points, on the structure relaxed from parallel spins. With the two compared states relaxed and with the full k-points, the best other state lies 6.3 meV per magnetic atom higher. The atoms that count as magnetic here are 1/3 of the Ba."]}}